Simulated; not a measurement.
{"formula": "Mg5Rh4Bi", "space_group": "P4/mmm", "property": "Bader charges", "method": {"name": "r²SCAN, with Bader's analysis of the density", "program": "our DFT code", "known_error": "In our tests on over 100 crystals, our DFT code's and VASP's mean charges of an element differed by 0.01 e in the median, and by about 0.3 e at most, in perchlorates, where our DFT code's match a calculation with all the electrons."}, "notes": ["Sites are numbered by element in the order of the structure's list, and are given only where an element's atoms differ by 0.05 e or more.", "A Bader charge is not an oxidation state: in a salt it's usually smaller, and in an alloy it also counts how the atoms share the space.", "Our own script averages the atoms' charges, and gives any maximum of the density on a bond between two like atoms of a non-metal or metalloid to those atoms.", "Electrons between the atoms, as in an electride, count as an atom's unless the density has a maximum there.", "The values leave out spin–orbit coupling."], "structure": {"cell": {"a": 3.183, "c": 16.699}, "sites": [["Mg", "1a", 0, 0, 0], ["Mg", "2g", 0, 0, 0.1785], ["Mg", "2g", 0, 0, 0.3536], ["Rh", "2h", 0.5, 0.5, 0.0891], ["Rh", "2h", 0.5, 0.5, 0.2708], ["Bi", "1d", 0.5, 0.5, 0.5]], "relaxed_in": "r²SCAN", "starting_structure": "a calculated one from the Alexandria database"}, "values": {"mean_charges_e": {"Mg": 1.57, "Rh": -1.77, "Bi": -0.74}, "charges_of_unlike_sites_e": {"Rh1": -1.58, "Rh2": -1.96}, "mean_basin_volumes_Å3": {"Mg": 5.7, "Rh": 26.6, "Bi": 34.5}}, "ground_state": {"method": "r²SCAN", "program": "our DFT code", "energy_above_hull_meV_per_atom": 61, "magnetic_order": "none"}, "run_times": {"this_property": ["Our DFT code, r²SCAN single point with Bader charges (10 atoms, 484 k-points): 18 s on 4 vCPUs (AMD EPYC)."]}}